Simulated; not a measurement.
{"formula": "Ti2CrB2", "space_group": "P4/mbm", "property": "orbital make-up of the electronic states", "method": {"name": "r²SCAN, with Löwdin's projections of the states", "program": "our DFT code", "known_error": "In our tests on 61 crystals, our DFT code and VASP agreed within 0.05 eV on a centre and 1 point on a share nine times in ten, but another choice of orbitals often changes a share by 10 to 60% of itself, and typically moves a centre by 0.1 eV, or by 0.3 for an early metal's d and 0.7 for a metal's p."}, "notes": ["Our DFT code projects the states on free atoms' orbitals, made orthogonal by Löwdin's method, and our own script averages over energy, so counts and shares are approximate.", "A shell's centre is the mean energy of the middle 80% of its filled states, over all its element's atoms, and its marks are the means around their 10% and 90% points. Its count includes its share of the bonds, so a formally empty shell has one too.", "Energies are from the Fermi level, and states are counted down to −17 eV. A shell may have gaps between its marks, so its centre is a mean and needn't be a level. Weight in a distant band can pull a mark far out, and the centre too.", "Densities of states are of both spins, and are converged to about 5%, except beside narrow peaks and in dips. Those at the Fermi level are averaged over about 0.1 eV, so beside a steep edge they take in its tail.", "The rest of the states lies in shells that aren't named, such as most elements' outer s, or in no orbital, as between the atoms. Most metals' empty p shells aren't projected on, so their neighbours' counts and shares take in part of that weight.", "The remaining notes are on the crystal's structure and ground state.", "r²SCAN puts the magnetic metals Cr, Fe and Co too low in energy beside many of their compounds, so one that has been made can seem unstable, most of all where that element is among its competing phases.", "r²SCAN can give a metal moments that are too large, or that the real one lacks, and can choose the wrong order."], "values": {"filled_shells": {"Ti 3d": {"electrons_per_atom": 2.8, "centre_eV": -2.1, "lower_mark_eV": -5.5, "upper_mark_eV": -0.6}, "Cr 3d": {"electrons_per_atom": 5.0, "centre_eV": -1.83, "lower_mark_eV": -3.9, "upper_mark_eV": -0.5}, "B 2p": {"electrons_per_atom": 2.7, "centre_eV": -3.06, "lower_mark_eV": -6.4, "upper_mark_eV": -1.2}}, "states_at_the_fermi_level_per_eV_per_atom": 0.41, "mean_states_per_eV_per_atom_in_ranges_from_the_fermi_level": {"−1.5 to 0 eV": 0.73, "−0.3 to 0 eV": 0.31, "0 to 0.3 eV": 0.59, "0 to 1.5 eV": 0.48}, "shares_at_the_fermi_level_percent": {"Cr 3d": 45, "Ti 3d": 44, "B 2p": 6, "the rest": 5}, "states_at_the_fermi_level_per_eV_per_atom_of_its_element": {"Ti 3d": 0.45, "Cr 3d": 0.93, "B 2p": 0.067}}, "structure": {"cell": {"a": 5.84, "c": 3.152}, "sites": [["Ti", "4g", 0.181, 0.681, 0], ["Cr", "2b", 0, 0, 0.5], ["B", "4h", 0.3909, 0.8909, 0.5]], "relaxed_in": "r²SCAN", "starting_structure": "a calculated one, made by putting other elements into a structure from the Materials Project or the Crystallography Open Database and relaxing it with the learned potential PET-OMat"}, "ground_state": {"method": "r²SCAN", "program": "our DFT code", "energy_above_hull_meV_per_atom": 42, "magnetic_order": "antiferromagnetic"}, "notes_on_the_results": {"notes": ["Within 1.5 eV of the Fermi level the density of states, per eV and atom and averaged over about 0.1 eV, is highest (1.38) at −1.25 eV. It stays above half of that from −2.68 to −0.98 eV, which reaches beyond those 1.5 eV. Within 1.5 eV of the Fermi level it is lowest (0.24) at +0.95 eV."]}, "run_times": {"this_property": ["Our DFT code, r²SCAN single point with density of states (20 atoms, 6×6×6 k-mesh, 11×11×11 k-mesh for the density of states, spin-polarised): 30 s on 16 vCPUs (AMD EPYC)."]}}